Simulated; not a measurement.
{"formula": "NiSiF6", "space_group": "P-31c", "property": "magnetic ordering temperature, exchange couplings and magnons", "method": {"name": "r²SCAN+U (U = 2.4 eV on Ni) fit to collinear orders' energies, with a classical Monte Carlo", "program": "The DFT code and UppASD 6.0.2", "known_error": "On oxides and fluorides with a U it was mostly too low, and came within a quarter of the measured ordering temperature for 7 of 9 in our first test but only 1 of 11 in a second, where it gave 0.1 to 2 times the measured one, and it was far too high for a ferromagnetic iodide."}, "notes": ["These values belong to the calculated collinear order, which may well not be the real one, and another order would have others.", "The couplings are from the energies of collinear orders, with the relaxed crystal held. 11 runs were made, in cells of up to 32 atoms. The k-meshes have 30 to 75 points.", "The magnons are from linear spin-wave theory without anisotropy.", "The Curie–Weiss temperature is much rougher than an ordering temperature, and can have the wrong sign where couplings compete.", "A coupling's neighbours are the number of such pairs that an atom of its first site has, on average.", "With the same couplings, quantum spins S would have mean-field and Curie–Weiss temperatures (S + 1)/S times as large as these classical ones.", "With a U the couplings and magnons may still be too strong. Classical spins order too low, which can hide that in the temperature.", "The remaining notes are on the crystal's structure and ground state.", "In our tests on five chlorides and bromides, the gap in r²SCAN with a U was up to 1.5 eV too narrow. We have tested no fluoride, whose gap may be several eV too narrow.", "r²SCAN+U can choose the wrong magnetic order, or give one to a crystal that really has none."], "caution": "The crystal's structure or ground state is in some doubt; see the notes after the results.", "values": {"neel_temperature_K": 1.2, "mean_field_temperature_K": 1.6, "curie_weiss_temperature_K": -0.68, "model_keeps_the_order": true, "magnon_bandwidth_meV": 0.47, "fastest_magnon_speed_km_per_s": 0.2, "slowest_magnon_speed_km_per_s": 0.13, "mean_spins_with_what_they_induce_μB": {"Ni": 2.0}, "chief_couplings": [{"pair": "Ni–Ni", "distance_Å": 4.68, "neighbours": 6, "spins": "parallel", "J_meV": 0.02}, {"pair": "Ni–Ni", "distance_Å": 5.13, "neighbours": 6, "spins": "opposed", "J_meV": -0.05}, {"pair": "Ni–Ni", "distance_Å": 6.95, "neighbours": 6, "spins": "opposed", "J_meV": 0.0}]}, "structure": {"cell": {"a": 4.681, "c": 8.726}, "sites": [["Ni", "2c", "1/3", "2/3", 0.25], ["Si", "2b", 0, 0, 0], ["F", "12i", 0.0107, 0.3009, 0.1121]], "relaxed_in": "r²SCAN+U (U = 2.4 eV on Ni)", "starting_structure": "a calculated one from the Alexandria database"}, "ground_state": {"method": "r²SCAN+U", "program": "dft", "energy_above_hull_meV_per_atom": 20, "magnetic_order": "antiferromagnetic", "kind_of_order_is_decided_in_this_method": false}, "notes_on_the_results": {"notes": ["They are fitted to E = −Σ J e·e over pairs of unit vectors, so a positive J favours parallel spins. There are 4 couplings, out to 8.7 Å, which take in those of longer bonds. Of the couplings, 1 is too small to tell from none, and taken as none. The fit has no separate term for 3 bonds within that reach, the shortest at 8.11 Å, so their couplings are either missing or taken in by others. The fit misses the energies by 0.00 meV per spin, where those energies span 0.30 meV per spin.", "All of one atom's couplings add up to: Ni +0.42 meV. In such a sum each counts as positive where it favours this order. In the model, parallel spins lie 0.30 meV per spin above this order, with the structure held.", "In the model this order is stable against every small turn, so no spiral, canting or other order lies lower.", "The remaining notes are on the crystal's structure and ground state.", "The crystal lies 20 meV per atom above another structure of this formula, one built by analogy with a form of NiSnF₆, in space group R-3.", "The magnetic order is undecided, since the lowest states are too close to rank with confidence.", "The gap depends on the order: in r²SCAN+U and on the same k-points, another state, with a net moment of 2.0 μB per formula unit, has a gap that is 0.17 eV narrower."]}, "run_times": {"this_property": ["r²SCAN+U single point, 4 runs (spin-polarised): from 10 s (16 atoms, 75 k-points) to 34 s (32 atoms, 48 k-points) on 4 vCPUs (AMD EPYC), summing to 76 s.", "r²SCAN+U single point, 7 runs (32 atoms, spin-polarised): from 8 s (48 k-points) to 18 s (36 k-points) on 16 vCPUs (AMD EPYC), summing to 82 s.", "UppASD, classical Heisenberg Monte Carlo temperature scan with the model's ground state and spin waves (2 spins and 18 couplings per cell, supercells of some thousands of spins): 30 s on 16 vCPUs (AMD EPYC).", "Together these used 35 vCPU-minutes."]}}